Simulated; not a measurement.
{"formula": "Cu2MnAlSe4", "space_group": "I-4", "property": "phonon spectrum", "method": {"name": "harmonic phonons by finite displacements in r²SCAN", "program": "The DFT code for the forces and phonopy 4.13 for the interpolation, with our own scripts for the force constants and sums", "known_error": "In our tests on crystals that r²SCAN makes magnetic metals, the highest optical frequency at Γ, without any longitudinal shift, was typically 4% from the measured one and at worst 19% (12 crystals), but it gave a stable ferromagnet (hcp Co) a large imaginary mode in two programs."}, "notes": ["The force constants are from frozen waves at 4 distinct wavevectors, on a superlattice that is at least 11 Å across.", "The electrons are smeared by 0.15 eV, which weakens any anomaly that comes from the Fermi surface.", "The sums over the modes are given whether or not the crystal survives to each temperature, and leave out anharmonicity, thermal expansion, the electrons' part and the spins' part.", "The k-points can move a metal's low modes far: in our tests a denser mesh raised one by half in one metal, and made a large imaginary one real in another.", "An instability that the Fermi surface causes between the calculated wavevectors could be missed, as could a weak one to a uniform strain.", "The Debye temperature is that of a Debye spectrum with the same mean frequency, and can lie far from the usual one, which rests on the sound waves.", "The dispersion's lines are in the reciprocal axes of the conventional cell, and run from Γ up to the wave that doubles the primitive cell. A point with * is interpolated, which is least sure for the lowest branches, and can make a real mode imaginary.", "Wavevectors q are in the reciprocal axes of the conventional cell.", "The remaining notes are on the crystal's structure and ground state.", "Without a U, r²SCAN can turn an insulating sulfide or selenide with moments into a metal, as r²SCAN did GaV₄S₈ in our tests, though most such metals had no gap in HSE06 either.", "r²SCAN can give a metal moments that are too large, or that the real one lacks, and can choose the wrong order."], "caution": "The crystal's structure or ground state is in some doubt; see the notes after the results.", "structure": {"cell": {"a": 5.587, "c": 11.284}, "sites": [["Cu", "2a", 0, 0, 0], ["Cu", "2c", 0, 0.5, 0.25], ["Mn", "2b", 0, 0, 0.5], ["Al", "2d", 0, 0.5, 0.75], ["Se", "8g", 0.2437, 0.2426, 0.1282]], "relaxed_in": "r²SCAN", "starting_structure": "a calculated one, made by putting other elements into a structure from the Materials Project or the Crystallography Open Database and relaxing it with the learned potential PET-OMat"}, "values": {"has_imaginary_modes": false, "highest_frequency_cm-1": 344, "optical_frequencies_at_gamma_cm-1": [68, 68, 87, 92, 94, 94, 167, 167, 169, 179, 184, 195, 195, 196, 197, 230, 230, 237, 342, 342, 343], "frequencies_at_zone_boundary_cm-1": {"q = (1/2, 0, 1/2)": [50, 55, 61, 66, 74, 83, 93, 94, 122, 126, 155, 163, 178, 186, 193, 196, 198, 199, 229, 235, 237, 336, 342, 343], "q = (1/2, 1/2, 0)": [52, 54, 55, 57, 60, 61, 81, 95, 139, 142, 156, 161, 181, 188, 191, 193, 202, 203, 229, 234, 237, 336, 339, 340], "q = (0, 0, 1)": [53, 53, 62, 62, 72, 77, 77, 78, 117, 119, 169, 169, 183, 190, 190, 190, 193, 203, 230, 230, 239, 340, 344, 344]}, "dispersion_cm-1": {"(ζ, 0, 0)": {"ζ = 0": [0, 0, 0, 68, 68, 87, 92, 94, 94, 167, 167, 169, 179, 184, 195, 195, 196, 197, 230, 230, 237, 342, 342, 343], "ζ = 1/4*": [33, 35, 58, 65, 71, 84, 87, 94, 96, 157, 159, 173, 179, 183, 194, 195, 197, 198, 230, 233, 236, 339, 342, 343], "ζ = 1/2*": [52, 56, 60, 64, 80, 88, 89, 90, 112, 140, 146, 169, 174, 187, 192, 196, 198, 200, 229, 235, 237, 336, 342, 343], "ζ = 3/4*": [53, 57, 62, 65, 72, 79, 82, 83, 124, 128, 152, 169, 178, 189, 190, 194, 195, 202, 230, 233, 237, 337, 343, 344], "ζ = 1": [53, 53, 62, 62, 72, 77, 77, 78, 117, 119, 169, 169, 183, 190, 190, 190, 193, 203, 230, 230, 239, 340, 344, 344]}, "(ζ, ζ, 0)": {"ζ = 0": [0, 0, 0, 68, 68, 87, 92, 94, 94, 167, 167, 169, 179, 184, 195, 195, 196, 197, 230, 230, 237, 342, 342, 343], "ζ = 1/8*": [17, 25, 45, 67, 69, 85, 88, 92, 97, 161, 162, 173, 181, 182, 194, 195, 197, 198, 230, 232, 236, 341, 341, 343], "ζ = 1/4*": [33, 48, 63, 64, 76, 80, 87, 88, 100, 153, 159, 169, 180, 183, 194, 196, 198, 199, 231, 232, 236, 338, 339, 343], "ζ = 3/8*": [47, 55, 58, 63, 65, 71, 77, 96, 119, 151, 159, 161, 181, 187, 193, 194, 200, 202, 230, 233, 237, 337, 338, 341], "ζ = 1/2": [52, 54, 55, 57, 60, 61, 81, 95, 139, 142, 156, 161, 181, 188, 191, 193, 202, 203, 229, 234, 237, 336, 339, 340]}, "(0, 0, ζ)": {"ζ = 0": [0, 0, 0, 68, 68, 87, 92, 94, 94, 167, 167, 169, 179, 184, 195, 195, 196, 197, 230, 230, 237, 342, 342, 343], "ζ = 1/4*": [17, 17, 31, 68, 68, 86, 90, 91, 91, 168, 168, 170, 175, 184, 194, 195, 195, 201, 230, 230, 237, 342, 343, 343], "ζ = 1/2*": [33, 33, 59, 66, 66, 81, 86, 86, 87, 158, 169, 169, 177, 186, 193, 193, 194, 204, 230, 230, 238, 341, 343, 343], "ζ = 3/4*": [46, 46, 64, 64, 74, 77, 80, 80, 95, 140, 169, 169, 181, 188, 191, 191, 193, 204, 230, 230, 239, 340, 344, 344], "ζ = 1": [53, 53, 62, 62, 72, 77, 77, 78, 117, 119, 169, 169, 183, 190, 190, 190, 193, 203, 230, 230, 239, 340, 344, 344]}}, "density_of_states": {"bin_width_cm-1": 20, "percent_of_modes": [0, 2, 9, 14, 10, 1, 3, 8, 6, 19, 4, 12, 0, 0, 0, 0, 5, 7]}, "mean_frequency_cm-1": 166, "mean_frequency_by_element_cm-1": {"Cu": 128, "Mn": 171, "Al": 296, "Se": 152}, "debye_temperature_of_the_mean_frequency_K": 319, "widest_gap_cm-1": 97, "branch_groups": [{"branches": 18, "range_cm-1": [0, 205], "kinetic_energy_percent": {"Se": 56, "Cu": 33}}, {"branches": 3, "range_cm-1": [229, 239], "kinetic_energy_percent": {"Mn": 55, "Se": 44}}, {"branches": 3, "range_cm-1": [336, 344], "kinetic_energy_percent": {"Al": 82, "Se": 18}}], "zero_point_energy_meV_per_atom": 31.0, "vibrational_free_energy_meV_per_atom": {"50 K": 30, "100 K": 25, "200 K": 4, "298 K": -27, "600 K": -167, "1000 K": -412}, "vibrational_entropy_J_per_K_mol_atoms": {"50 K": 4.9, "100 K": 13.2, "200 K": 26.4, "298 K": 35.5, "600 K": 52.3, "1000 K": 64.9}, "isochoric_heat_capacity_J_per_K_mol_atoms": {"50 K": 8.2, "100 K": 15.9, "200 K": 21.7, "298 K": 23.3, "600 K": 24.5, "1000 K": 24.8}, "isochoric_specific_heat_at_298_K_J_per_g_K": 0.356, "mean_on_site_force_constant_N_per_m": {"Cu": 74, "Mn": 113, "Al": 154, "Se": 133}, "rms_displacement_along_one_axis_at_298_K_Å": {"Cu": 0.129, "Mn": 0.118, "Al": 0.109, "Se": 0.108}, "rms_displacement_along_one_axis_at_0_K_Å": {"Cu": 0.052, "Mn": 0.05, "Al": 0.054, "Se": 0.044}, "rms_displacement_by_axis_at_298_K_Å": {"Cu": {"c": 0.128, "perpendicular to c": 0.129}, "Mn": {"c": 0.114, "perpendicular to c": 0.12}, "Al": {"c": 0.109, "perpendicular to c": 0.109}, "Se": {"c": 0.108, "perpendicular to c": 0.108}}}, "ground_state": {"method": "r²SCAN", "program": "dft", "energy_above_hull_meV_per_atom": 8, "magnetic_order": "ferromagnetic"}, "notes_on_the_results": {"notes": ["The zone's boundary is listed only where a wave doubles the cell. The softest mode there has 52% of its kinetic energy on Se and 41% on Cu. Cu moves furthest.", "The forces are those of its calculated ferromagnetic order at 0 K.", "The remaining notes are on the crystal's structure and ground state.", "The Mn ions lie on a symmetry axis and, by a rough count from the net moment, may have their d level partly filled. Uniform strains that split it led to no clearly lower state, but no run started from a Jahn–Teller distortion that alternates from ion to ion. So r²SCAN could have missed a gap that needs such a distortion, or an order of the orbitals or charges."]}, "run_times": {"this_property": ["r²SCAN single point, 59 runs (spin-polarised): from 30 s (8 atoms, 600 k-points) to 3.4 min (16 atoms, 300 k-points) on 16 vCPUs, summing to 1.8 h.", "phonopy, phonon spectrum and thermal properties from given force constants (8 atoms): 2 s on 4 vCPUs (AMD EPYC).", "phonopy, phonon density of states from given force constants (8 atoms): 1 s on 4 vCPUs (AMD EPYC).", "phonopy, phonon dispersion from given force constants (8 atoms): 1 s on 4 vCPUs (AMD EPYC).", "Together these used 28 vCPU-hours."]}}